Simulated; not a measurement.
{"material": "GaN with Ca on 25% of the cation sites and Sn on 25% of the cation sites, stress-free", "series": ["GaN with 12 Ca on cation sites and 12 X on cation sites, in a cell of 48 formula units, stress-free: the element X changes", "GaN with 12 X on cation sites and 12 Sn on cation sites, in a cell of 48 formula units, stress-free: the element X changes", "GaN with n Ca on cation sites and n Sn on cation sites, in a cell of 48 formula units, stress-free: the number n changes"], "method": "Plane-wave PAW DFT in our DFT code, with static nuclei, in a neutral periodic cell of 48 formula units, Ga24Ca12Sn12N48. Structures were searched with the learned potential PET-MAD, which also proposed the steps, and relaxed on r²SCAN+rVV10's forces at the k-point (¼, ¼, ¼). Values in r²SCAN, PBEsol and LDA are each relaxed again in that functional, on its own lattice, and HSE06's are single points on the r²SCAN+rVV10 structures. Energies, gaps and charges are taken on four k-points that include Γ, after a search for lower electronic states, which also tries spin in the main method, and in the others if the gap is narrow. A gap is between the last filled and the first empty level there, a defect's included. The smooth cutoff is centred at 570 eV, or 510 eV in HSE06. The cell's size and c/a are free, and it keeps its hexagonal or cubic shape. The cations are in one fixed quasi-random arrangement. Coordinations are Hoppe's effective ones, with their weighted bond lengths. The layered structure is the wurtzite's own cell, relaxed with each column's mean buckling held at zero, so it needn't be a minimum. Rock salt and zinc blende have a quasi-random arrangement of their own. Two cells' levels are lined up by the mean electrostatic potential at their N atoms. There is no vibrational, surface or interface energy.", "known_errors": ["The checks against measurements give mean differences, for r²SCAN+rVV10 unless another method is named. Our marks were set beforehand. A value's is in brackets, and changes between compositions or stresses have to be within 50% of their size, with 80% going the right way.", "The lattice constant a, against AlScN and GaScN films: 0.8% off on 13 values (mark 1%); the changes are 31% off; 9 of 9 go the right way. This met our marks.", "The ratio c/a, against AlScN, AlBN, GaScN and ZnMgO films: 0.9% off on 20 values (mark 1.5%); the changes are 33% off; 12 of 12 go the right way. This met our marks.", "The HSE06 gap, against AlScN, AlBN, AlYN and ZnMgO films: 12% off on 13 values (mark 10%); the changes are 39% off; 7 of 8 go the right way. This missed our marks.", "The dopant's share past which rock salt is lower than wurtzite, against where it first appears in films: 33% off on 4 values (mark 25%). This missed our marks. It's 49% against 35 to 40% in AlScN, 37% against 58% in ZnMgO, and 19% against 30% in AlCrN.", "Other dopants weren't checked, nor the effects of vacancies or strain.", "VASP's r²SCAN+rVV10 differs by 1% on 7 energies (of 339 meV per formula unit on average).", "In undoped crystals, on 33 energies (of 350 meV per formula unit on average), the differences from the RPA are 3% for r²SCAN+rVV10, 5% for r²SCAN, 9% for PBEsol, 6% for LDA and 4% for HSE06.", "A doped cell's stress-free phases are searched twice, the second time harder. So a lower form may remain.", "Another quasi-random arrangement of the dopants changed 36 energies between phases by 5% on average, and 27 meV per formula unit at most."], "energy_over_the_wurtzite_phase_meV_per_formula_unit": {"layered hexagonal (held flat)": {"r²SCAN+rVV10": 229.7, "r²SCAN": 241.1, "PBEsol": 212.9, "LDA": 212.9, "HSE06": 249.3, "methods_agree_on_the_sign": "yes"}, "rock salt": {"r²SCAN+rVV10": 242.8, "r²SCAN": 288.6, "PBEsol": 236.0, "LDA": 225.9, "HSE06": 320.1, "methods_agree_on_the_sign": "yes"}, "zinc blende": {"r²SCAN+rVV10": 57.0, "r²SCAN": 56.4, "PBEsol": 50.8, "LDA": 51.4, "HSE06": 59.3, "methods_agree_on_the_sign": "yes"}}, "lowest_of_these": {"r²SCAN+rVV10": "wurtzite", "r²SCAN": "wurtzite", "PBEsol": "wurtzite", "LDA": "wurtzite", "HSE06": "wurtzite"}, "changes": {"from": "GaN, stress-free", "the layered hexagonal (held flat) phase's energy over the wurtzite phase's, in meV per formula unit": {"r²SCAN+rVV10": -260.5, "r²SCAN": -254.3, "PBEsol": -255.2, "LDA": -274.1, "HSE06": -240.4, "methods_agree_on_the_sign": "yes"}, "the rock salt phase's energy over the wurtzite phase's, in meV per formula unit": {"r²SCAN+rVV10": -648.5, "r²SCAN": -658.5, "PBEsol": -624.5, "LDA": -654.7, "HSE06": -635.0, "methods_agree_on_the_sign": "yes"}, "the zinc blende phase's energy over the wurtzite phase's, in meV per formula unit": {"r²SCAN+rVV10": 43.3, "r²SCAN": 42.4, "PBEsol": 39.2, "LDA": 40.6, "HSE06": 40.4, "methods_agree_on_the_sign": "yes"}, "the wurtzite phase's gap, in eV": {"r²SCAN+rVV10": -2.01, "r²SCAN": -2.0, "PBEsol": -1.78, "LDA": -1.95, "HSE06": -2.16, "methods_agree_on_the_sign": "yes"}, "the wurtzite phase's last filled and first empty levels, in eV": {"HSE06": [0.53, -1.63]}}, "phases": {"wurtzite": {"search": "PET-MAD relaxed 51 starts, of which 51 kept this phase, and r²SCAN+rVV10 refined 2.", "r²SCAN+rVV10": {"a_A": 3.414, "c_A": 5.417, "c_over_a": 1.587, "mean_u": 0.3842, "least_and_most_buckling_of_a_column_A": [0.34, 0.82], "volume_per_cation_site_A3": 27.34, "by_element": {"Ga": {"coordination": 3.9, "bond_A": 1.967, "bader_charge_e": 1.63}, "Ca": {"coordination": 4.0, "bond_A": 2.298, "bader_charge_e": 1.46}, "Sn": {"coordination": 3.9, "bond_A": 2.067, "bader_charge_e": 1.96}, "N": {"coordination": 3.5, "bond_A": 2.025, "bader_charge_e": -1.67}}}, "r²SCAN": {"a_A": 3.423, "c_A": 5.432}, "PBEsol": {"a_A": 3.416, "c_A": 5.423}, "LDA": {"a_A": 3.383, "c_A": 5.371}, "gap_eV": {"r²SCAN+rVV10": 0.36, "r²SCAN": 0.36, "PBEsol": 0.11, "LDA": 0.18, "HSE06": 1.1}}, "layered hexagonal (held flat)": {"r²SCAN+rVV10": {"a_A": 3.588, "c_A": 4.707, "c_over_a": 1.312, "mean_u": 0.5, "least_and_most_buckling_of_a_column_A": [0.0, 0.0], "volume_per_cation_site_A3": 26.24, "by_element": {"Ga": {"coordination": 3.7, "bond_A": 1.995, "bader_charge_e": 1.63}, "Ca": {"coordination": 4.7, "bond_A": 2.322, "bader_charge_e": 1.45}, "Sn": {"coordination": 4.4, "bond_A": 2.12, "bader_charge_e": 2.04}, "N": {"coordination": 3.7, "bond_A": 2.075, "bader_charge_e": -1.69}}}, "r²SCAN": {"a_A": 3.593, "c_A": 4.736}, "PBEsol": {"a_A": 3.595, "c_A": 4.701}, "LDA": {"a_A": 3.562, "c_A": 4.65}, "gap_eV": {"r²SCAN+rVV10": 0.32, "r²SCAN": 0.32, "PBEsol": 0.02, "LDA": 0.08, "HSE06": 1.03}, "last_filled_and_first_empty_levels'_shifts_from_the_wurtzite_phase_eV": {"HSE06": [0.19, 0.12]}}, "rock salt": {"search": "PET-MAD relaxed 51 starts, of which 51 kept this phase, and r²SCAN+rVV10 refined 3.", "r²SCAN+rVV10": {"a_A": 4.536, "volume_per_cation_site_A3": 23.33, "by_element": {"Ga": {"coordination": 4.3, "bond_A": 2.048, "bader_charge_e": 1.62}, "Sn": {"coordination": 5.8, "bond_A": 2.208, "bader_charge_e": 2.1}, "Ca": {"coordination": 5.7, "bond_A": 2.417, "bader_charge_e": 1.46}, "N": {"coordination": 4.4, "bond_A": 2.139, "bader_charge_e": -1.7}}}, "r²SCAN": {"a_A": 4.558}, "PBEsol": {"a_A": 4.537}, "LDA": {"a_A": 4.491}, "gap_eV": {"r²SCAN+rVV10": 1.47, "r²SCAN": 1.42, "PBEsol": 1.04, "LDA": 1.26, "HSE06": 2.17}, "last_filled_and_first_empty_levels'_shifts_from_the_wurtzite_phase_eV": {"HSE06": [-0.5, 0.57]}}, "zinc blende": {"search": "PET-MAD relaxed 51 starts, of which 51 kept this phase, and r²SCAN+rVV10 refined 2.", "r²SCAN+rVV10": {"a_A": 4.786, "volume_per_cation_site_A3": 27.42, "by_element": {"Ga": {"coordination": 3.8, "bond_A": 1.967, "bader_charge_e": 1.61}, "Sn": {"coordination": 3.9, "bond_A": 2.075, "bader_charge_e": 1.95}, "Ca": {"coordination": 4.0, "bond_A": 2.278, "bader_charge_e": 1.45}, "N": {"coordination": 3.5, "bond_A": 2.029, "bader_charge_e": -1.65}}}, "r²SCAN": {"a_A": 4.799}, "PBEsol": {"a_A": 4.79}, "LDA": {"a_A": 4.744}, "gap_eV": {"r²SCAN+rVV10": 0.42, "r²SCAN": 0.42, "PBEsol": 0.13, "LDA": 0.23, "HSE06": 1.17}, "last_filled_and_first_empty_levels'_shifts_from_the_wurtzite_phase_eV": {"HSE06": [-0.08, -0.01]}}}, "r²SCAN+rVV10_structure_of_the_wurtzite_phase": {"cell_A": [[10.241, 0.0, 0.0], [0.0, 11.825, 0.0], [0.0, 0.0, 10.835]], "fractional_positions": {"Ga": "0.9948 0.0020 0.0006; 0.1706 0.2419 0.9945; 0.9928 0.0108 0.4992; 0.1500 0.2545 0.5063; 0.9901 0.1746 0.7483; 0.1485 0.4068 0.7444; 0.9882 0.6616 0.2602; 0.9907 0.4971 0.5126; 0.9930 0.6559 0.7421; 0.3360 0.1757 0.2588; 0.5061 0.4173 0.2608; 0.5045 0.2514 0.5028; 0.5087 0.9278 0.2637; 0.5097 0.9174 0.7505; 0.8334 0.2522 0.9843; 0.6742 0.9997 0.5044; 0.8376 0.2459 0.5113; 0.6706 0.1699 0.7409; 0.8299 0.4155 0.7444; 0.6680 0.4954 0.9971; 0.8305 0.9164 0.2653; 0.6745 0.4975 0.5102; 0.8335 0.7506 0.5026; 0.6798 0.6610 0.7493", "Ca": "0.9978 0.1650 0.2350; 0.1632 0.4075 0.2482; 0.1573 0.9235 0.2284; 0.1584 0.9239 0.7592; 0.3533 0.0103 0.0077; 0.3361 0.0071 0.4796; 0.3336 0.1643 0.7257; 0.5092 0.4143 0.7463; 0.3272 0.4858 0.0034; 0.3280 0.6692 0.7467; 0.6977 0.0043 0.0016; 0.8401 0.7506 0.0007", "Sn": "0.9936 0.4916 0.9899; 0.1607 0.7502 0.0033; 0.1441 0.7588 0.5049; 0.5068 0.2549 0.9994; 0.5078 0.7492 0.9904; 0.3345 0.6641 0.2529; 0.3234 0.4831 0.5042; 0.5112 0.7551 0.5153; 0.6672 0.1629 0.2560; 0.8251 0.4161 0.2538; 0.6685 0.6689 0.2571; 0.8394 0.9201 0.7356", "N": "0.9573 0.9904 0.1732; 0.1904 0.2341 0.1701; 0.9926 0.1721 0.4474; 0.1427 0.4183 0.4550; 0.9848 0.0242 0.6753; 0.1357 0.2560 0.6837; 0.9971 0.1667 0.9389; 0.1433 0.3966 0.9289; 0.9754 0.5108 0.1830; 0.1533 0.7213 0.1977; 0.9843 0.6558 0.4419; 0.1368 0.9180 0.4422; 0.9886 0.4962 0.6930; 0.1350 0.7414 0.6881; 0.0147 0.6524 0.9235; 0.1599 0.9194 0.9829; 0.3606 0.0148 0.2304; 0.5044 0.2576 0.2018; 0.3283 0.2089 0.4403; 0.5145 0.4199 0.4464; 0.3541 0.9725 0.6899; 0.5260 0.2404 0.6719; 0.3379 0.1912 0.9331; 0.5195 0.4183 0.9560; 0.3547 0.4992 0.2201; 0.5024 0.7597 0.1959; 0.3315 0.6712 0.4522; 0.5321 0.9081 0.4387; 0.3078 0.4829 0.6911; 0.5318 0.7510 0.6999; 0.3326 0.6745 0.9620; 0.5265 0.9062 0.9291; 0.6692 0.9941 0.2134; 0.8114 0.2617 0.1699; 0.6730 0.1662 0.4469; 0.8305 0.4130 0.4470; 0.6689 0.0043 0.6859; 0.8298 0.2558 0.6918; 0.6750 0.1830 0.9244; 0.8241 0.4147 0.9325; 0.6606 0.5027 0.1912; 0.8351 0.7527 0.2163; 0.6725 0.6592 0.4485; 0.8332 0.9149 0.4506; 0.6923 0.5112 0.6828; 0.8354 0.7440 0.6858; 0.6618 0.6476 0.9333; 0.8674 0.9168 0.9159"}}, "run_times": ["one phase's search with PET-MAD, and its r²SCAN+rVV10 relaxations in our DFT code, 6 runs (96 atoms): 93 to 263 s each on 8 vCPUs (AMD EPYC, AMD EPYC 9755, Intel Xeon, Intel Xeon 6975P-C).", "one route's r²SCAN+rVV10 relaxations and elastic bands in our DFT code, with starts and steps from PET-MAD (96 atoms): 752 s on 8 vCPUs (AMD EPYC 9755).", "r²SCAN+rVV10 single points in our DFT code, with a search for lower electronic states and Bader charges (96 atoms): 1,089 s on 8 vCPUs (AMD EPYC 9755).", "the phases, bands and saddle relaxed again in r²SCAN, in our DFT code, with steps from PET-MAD (96 atoms): 595 s on 8 vCPUs (AMD EPYC 9755).", "r²SCAN single points in our DFT code, with a search for lower electronic states (96 atoms): 1,176 s on 8 vCPUs (AMD EPYC 9755).", "the phases, bands and saddle relaxed again in PBEsol, in our DFT code, with steps from PET-MAD (96 atoms): 499 s on 8 vCPUs (AMD EPYC 9755).", "PBEsol single points in our DFT code, with a search for lower electronic states (96 atoms): 1,274 s on 8 vCPUs (AMD EPYC 9755).", "the phases, bands and saddle relaxed again in LDA, in our DFT code, with steps from PET-MAD (96 atoms): 596 s on 8 vCPUs (AMD EPYC 9755).", "LDA single points in our DFT code, with a search for lower electronic states (96 atoms): 838 s on 8 vCPUs (AMD EPYC 9755).", "HSE06 single points in our DFT code, with a search for lower electronic states (96 atoms): 178 s on one H100."]}